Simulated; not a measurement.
{"formula": "K3B6O10Cl", "space_group": "R3m", "property": "relaxed structure and ground state", "method": {"name": "PBE0", "program": "dft", "in_general": "The crystal is relaxed with density functional theory in a plane-wave PAW code, using PBE0, a hybrid functional with a quarter of exact exchange, with spin. DFT starts from a learned potential's guess (PET-MAD or PET-OMat) where that lies near the starting structure, and from the starting structure too where the guess goes far. A few collinear magnetic orders are tried wherever a moment survives, and the relaxation keeps the starting symmetry unless such an order lowers it. All this is at 0 K, for perfectly ordered crystals, without zero-point energy, spin–orbit coupling, a Hubbard U or long-range dispersion forces. Here r²SCAN relaxes each crystal first and searches its magnetic orders. PBE0 then relaxes it again on a coarser k-mesh, and its energy is corrected to the usual mesh by the change that r²SCAN shows between the two. In HSE06, where we tested it, that leaves an error of about 2 meV per atom in an insulator, and up to 20 in a metal. Where both functionals give a crystal no moments and a gap of over 0.15 eV, and r²SCAN shows that the coarser mesh displaces its structure, that is corrected in the same way."}, "structure": {"cell": {"a": 10.07, "c": 8.973}, "sites": [["K", "9b", 0.1535, 0.8465, 0], ["B", "9b", 0.1498, 0.8502, 0.5515], ["B", "9b", 0.2459, 0.7541, 0.3342], ["O", "3a", 0, 0, 0.662], ["O", "9b", 0.2213, 0.7787, 0.4884], ["O", "18c", 0.1004, 0.4329, 0.2557], ["Cl", "3a", 0, 0, 0.2034]], "relaxed_in": "PBE0", "starting_structure": "a measured one from the Crystallography Open Database", "before_relaxation": {"space_group": "R3m", "cell": {"a": 10.062, "c": 8.836}, "sites": [["K", "9b", 0.1538, 0.8462, 0], ["B", "9b", 0.1508, 0.8492, 0.5546], ["B", "9b", 0.2459, 0.7541, 0.336], ["O", "3a", 0, 0, 0.6602], ["O", "9b", 0.2232, 0.7768, 0.4936], ["O", "18c", 0.0991, 0.4316, 0.2577], ["Cl", "3a", 0, 0, 0.2112]]}}, "values": {"volume_Å3_per_atom": 13.13, "density_g_per_cm3": 2.39, "formation_energy_eV_per_atom": -2.479, "band_gap_eV": 7.67, "least_direct_gap_eV": 7.67, "magnetic_order": "none"}, "measured": ["Measured at an unlisted temperature: a = 10.062 Å and c = 8.836 Å (Wu et al., Journal of the American Chemical Society, 2011; COD 4106144). The relaxed volume is 1.7% larger. In the measured cell, the relaxed fractional coordinates put every atom within 0.05 Å of its measured place."], "notes_on_the_results": {"notes": ["Relaxed K₃B₆O₁₀Cl: space group R3m, 20 atoms in the primitive cell, 13.13 Å³ per atom, 2.39 g/cm³", "Neighbours: K has 6 O (2 at 2.78, 2 at 2.80 and 2 at 2.88 Å) and 2 Cl at 3.24 and 3.35 Å. B1 has 3 O (2 at 1.36 and 1 at 1.37 Å). B2 has 4 O (1 at 1.45, 2 at 1.46 and 1 at 1.53 Å). O1 has 3 B at 1.53 Å. O2 and O3 have 2 B at 1.36 to 1.46 Å (125 to 132° apart) and 2 K at 2.78 to 2.88 Å. Cl has 6 K (3 at 3.24 and 3 at 3.35 Å). The shortest K–B distance is 3.15 Å.", "Formation energy: −2.479 eV per atom, from bcc K (space group Im-3m), α-rhombohedral B (space group R-3m), O₂ molecules and Cl₂ molecules.", "Magnetism: no moments.", "r²SCAN had relaxed the crystal to 12.98 Å³ per atom.", "Band gap (PBE0): 7.67 eV, direct, at Γ. On this structure r²SCAN's gap is 6.09 eV, and direct."]}, "run_times": {"this_calculation": ["r²SCAN single point, 4 runs (20 atoms): from 5 s (3×3×3 k-mesh) to 14 s (160 k-points) on 4 vCPUs (AMD EPYC), summing to 47 s.", "r²SCAN relaxation (20 atoms, 54 k-points, 5 steps): 5 s on 16 vCPUs (AMD EPYC).", "PBE0 relaxation (20 atoms, 3×3×3 k-mesh, 5 steps): 25 s on 16 vCPUs (AMD EPYC).", "r²SCAN single point with band energies (20 atoms, 54 k-points, bands at 39 k-points): 13 s on 16 vCPUs (AMD EPYC).", "r²SCAN single point with band energies (20 atoms, 54 k-points, bands at 3 k-points): 8 s on 4 vCPUs (AMD EPYC).", "PBE0 single point with band energies (20 atoms, 3×3×3 k-mesh, bands at 1 k-point): 18 s on 16 vCPUs (AMD EPYC).", "Together these used 20 vCPU-minutes."]}}